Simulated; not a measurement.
{"formula": "KCuMnSe2S", "space_group": "Cmcm", "property": "electric field gradients and quadrupole couplings", "method": {"name": "r²SCAN", "program": "dft", "known_error": "In our tests on 74 crystals, none a known magnet or with a U, 83 quadrupole couplings lay typically 10% from the measured ones, but small ones can be far off, and in four salts with nearly degenerate d orbitals Fe's Mössbauer splittings were mostly 1.6 to 3 times too large."}, "notes": ["The gradients are for atoms at rest. Vzz is the tensor's principal value of largest size. A coupling is the size of eQVzz/h, for the isotope's tabulated quadrupole moment Q (Stone, IAEA, INDC(NDS)-0833, 2021).", "The gradients are those of the magnetic state, whose order, uneven filling of the orbitals or slight distortion can give a site a gradient or an asymmetry that the structure's symmetry forbids. Where it makes a site's atoms differ, the largest is given. An NQR line leaves out the hyperfine field of that order, which would split it.", "The remaining notes are on the crystal's structure and ground state.", "Without a U, r²SCAN can turn an insulating sulfide or selenide with moments into a metal, as r²SCAN did GaV₄S₈ in our tests, though most such metals had no gap in HSE06 either.", "r²SCAN can give a metal moments that are too large, or that the real one lacks, and can choose the wrong order."], "caution": "Some of these results are doubtful; see the notes after them.", "values": {"sites": {"K": {"Vzz_1e21_V_per_m2": 1.71, "asymmetry": 0.39, "isotope": "39K", "quadrupole_coupling_size_MHz": 2.49, "highest_NQR_line_MHz": 1.28}, "Cu": {"Vzz_1e21_V_per_m2": 0.75, "asymmetry": 0.5, "Vzz_axis": "along b", "isotope": "63Cu", "quadrupole_coupling_size_MHz": 4.01, "highest_NQR_line_MHz": 2.09}, "Mn": {"Vzz_1e21_V_per_m2": 1.94, "asymmetry": 0.03, "isotope": "55Mn", "quadrupole_coupling_size_MHz": 15.5, "highest_NQR_line_MHz": 4.64}, "Se": {"Vzz_1e21_V_per_m2": -12.7, "asymmetry": 0.35}, "S": {"Vzz_1e21_V_per_m2": 7.86, "asymmetry": 0.74, "isotope": "33S", "quadrupole_coupling_size_MHz": 13.2, "highest_NQR_line_MHz": 7.17}}}, "structure": {"cell": {"a": 3.7, "b": 14.152, "c": 9.939}, "sites": [["K", "4c", 0, 0.2606, 0.25], ["Cu", "4c", 0, 0.5396, 0.25], ["Mn", "4a", 0, 0, 0], ["Se", "8f", 0, 0.3794, 0.5397], ["S", "4c", 0, 0.9482, 0.25]], "relaxed_in": "r²SCAN", "starting_structure": "a calculated one from the Open Quantum Materials Database"}, "ground_state": {"method": "r²SCAN", "program": "dft", "energy_above_hull_meV_per_atom": 45, "magnetic_order": "ferromagnetic"}, "notes_on_the_results": {"notes": ["By Löwdin's projections, Cu's d orbitals hold 9.67 electrons, and dxy + dx²−y² − (dxz + dyz)/2 − dz² is 0.00, with z along the axis of Vzz. These counts move charge from anions to cations, so they compare only between sites with like neighbours, and to about 0.03 electron. A positive imbalance makes Vzz more positive, but uneven p orbitals, which aren't counted, often outweigh it.", "At K, Mn, Se and S, a coarser mesh of k-points may change the gradient by up to a quarter, or by 0.04 × 10²¹ V/m² where it is small."]}, "run_times": {"this_property": ["r²SCAN single point with electric field gradients, 2 runs (12 atoms, spin-polarised): 48 s (432 k-points) and 3.4 min (864 k-points) on 16 vCPUs (Intel Xeon).", "r²SCAN single point (12 atoms, 432 k-points, spin-polarised): 64 s on 16 vCPUs (Intel Xeon).", "Together these used 83 vCPU-minutes."]}}